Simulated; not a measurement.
{"series": "Guests making the same hops into vacancies of amorphous Pd₈₀Si₂₀, in which only the guest changes", "guest": "Si", "host": "amorphous Pd₈₀Si₂₀", "what": "One Si atom on a site of Pd, hopping into a vacancy of that site's element beside it. A real glass needn't diffuse by vacancies, which can close up, above all when it's warm.", "method": "Plane-wave PAW DFT in our DFT code, in neutral cells at the host's own lattice, with a Gaussian smearing of 0.1 eV and no vibrational terms. r²SCAN relaxed the atoms to about 0.025 eV/Å, and ran climbing-image elastic bands to 0.06, at the one k-point (¼, ¼, ¼) and without the program's default test that a top has only one unstable direction. Its energies are single points with a search for lower electronic states, on a shifted 2×2×2 mesh, with a smooth cutoff centred on 510 eV, and are extrapolated to no smearing. PBEsol and RPBE have the same structures, scaled to the host's volume in that functional, with no relaxation or search of their own, so a very low barrier can come out negative. They start from r²SCAN's state, or for a foreign guest from V to Ni afresh, with a moment on it.", "search": "The learned potential PET-MAD-S 1.6 tried 24 random vacancies, each with up to three of its nearest like atoms. 17 stayed open at both ends of a hop with a barrier, and each took its easiest such hop. r²SCAN ran 12 of them for the host's own atom, and these are among those that it confirmed. So they aren't a fair sample of all its sites, and probably favour that atom over a guest. A guest starts from that atom's band. The potential also relaxed three bowed paths for it, and r²SCAN ran the lowest that went another way, if that was about as low. Other neighbours' hops, and the vacancy's way back round the guest, weren't tried.", "definitions": "The substitution energy is that of exchanging a host atom for the guest, with both elements as reservoirs. It and the binding count from any lower state to which the host relaxed once its atom was put back (host_settled_by_eV). A vacancy's formation energy is against its own element too. The binding is positive where the guest makes the vacancy cheaper to form. The barrier is the path's top over its start. The activation over the host's own atom is the guest's barrier, less that atom's on the same hop and less the binding. An element's reference is its crystal, relaxed in each functional: diamond-type Si; face-centred cubic Pd (μB an atom: 0.4 in r²SCAN, 0.2 in PBEsol, 0.4 in RPBE, though the real metal is no magnet). A rate is (kT/h) exp(−barrier/kT), with that prefactor assumed, for a guest that is already at the start. It ignores the hop back, and so is no rate of diffusion. Neighbours lie within 0.45 Å of the sum of the two covalent radii. Charges and volumes are Bader's, and are null where the program warned of unstable basins at or beside the guest, and for Be, whose charges proved erratic. Moments are Hirshfeld's, and in a host that is otherwise no magnet a small one on the cell alone may be an artefact. atoms_near lists those within 3.6 Å of the guest, by their x, y and z from it in Å. band is at the one k-point, and gives each image's distance of the guest from its start in Å, and its energy in eV. Of the other bands, an unfinished one was usually stopped as too high, so its top is no saddle, and one to no well ends under 0.05 eV below its top. band's_warnings are the program's own codes. estimated_change_at_a_relaxed_volume_eV comes from the pressures and the bulk modulus, and isn't included in any value.", "lab_check": "This missed its check. In 16 cases in Pd–Cu–Si and Fe–Ni–B glasses, changes between guests in the main method's mean activation over the host's own atom were set against those in measured activation energies of diffusion (as tabulated by Faupel et al., Rev. Mod. Phys., 2003). They were off by a mean of 0.92 eV, or 105% of their measured size, and 20 of the 45 over 0.3 eV had the right sign. No barrier, binding, substitution energy or vacancy's energy was checked by itself.", "known_errors": "Sites differ, and one guest's barriers in one host scatter by a median 60% of their mean. A missed path leaves a barrier too high. Twice as many bowed paths from another seed moved 48 barriers by a mean of 0.000 eV (0.0% of their mean size). Going from the one k-point to the mesh moved 1309 barriers of voids and vacancies by a mean of 0.05 eV (5% of their mean size), and a 3×3×3 mesh then moved 16 voids' barriers by a mean of 0.02 eV (1% of their mean size). VASP's r²SCAN, on the same structures, differed from 23 barriers by a mean of 0.005 eV (0.5% of their mean size). The test of a top's order left 13 voids' barriers unchanged, 12 of them in metallic glasses. Three more, in trial cells of nitrides, gave no comparison, as the repeat found a lower start. No larger cell was tried.", "the_host": {"cells": "3 periodic cells with no surface, chosen from four or five for a low energy and no strong Bragg peak, though so small a cell can be partly ordered or demixed. Learned potentials quenched them from the melt (NEP89, under 1 GPa, at about 2 and 8 K/ps). The learned PET-MAD-S 1.6 annealed each briefly and kept whichever of 490 or more local disturbances, swaps of unlike atoms among them, lowered it, and r²SCAN relaxed it to about zero stress. Such a glass can still settle further, and a deposited film can be more porous, less pure or crystalline.", "atoms_in_a_cell": {"Pd": 80, "Si": 20}, "in_r²SCAN_without_spin": {"density_g_cm3": 10.2, "one_cell's_rough_bulk_modulus_GPa": 170, "states_at_the_Fermi_level_per_eV_and_atom": 0.42, "mean_Bader_charges_e": {"Pd": -0.27, "Si": 1.08}}}, "over_the_hops": {"on_Pd_sites": {"substitution_energy_eV": {"count": 4, "mean": {"r²SCAN": -0.18, "PBEsol": -0.41, "RPBE": -0.28}, "r²SCAN's_range": [-0.42, 0.08], "r²SCAN's_standard_error": 0.13, "methods'_agreement_beyond_0.05_eV": {"on_each_member's_sign": {"agree": 2, "disagree": 1, "too_close_to_tell": 1}, "on_each_pair's_order": {"agree": 4, "disagree": 0, "too_close_to_tell": 2}}}, "binding_to_the_vacancy_eV": {"count": 2, "mean": {"r²SCAN": 0.47, "PBEsol": 0.52, "RPBE": 0.4}, "r²SCAN's_range": [0.04, 0.89], "r²SCAN's_standard_error": 0.43, "methods'_agreement_beyond_0.05_eV": {"on_each_member's_sign": {"agree": 1, "disagree": 0, "too_close_to_tell": 1}, "on_each_pair's_order": {"agree": 1, "disagree": 0}}}, "barrier_eV": {"count": 2, "mean": {"r²SCAN": 0.48, "PBEsol": 0.51, "RPBE": 0.37}, "r²SCAN's_range": [0.09, 0.86], "r²SCAN's_standard_error": 0.39, "methods'_agreement_beyond_0.05_eV": {"on_each_member's_sign": {"agree": 2, "disagree": 0}, "on_each_pair's_order": {"agree": 1, "disagree": 0}}}, "activation_over_the_host's_own_atom_eV": {"count": 2, "mean": {"r²SCAN": -0.37, "PBEsol": -0.38, "RPBE": -0.4}, "r²SCAN's_range": [-0.47, -0.27], "r²SCAN's_standard_error": 0.1, "methods'_agreement_beyond_0.05_eV": {"on_each_member's_sign": {"agree": 2, "disagree": 0}, "on_each_pair's_order": {"agree": 1, "disagree": 0}}}}}, "hops": [{"hop": 1, "cell": 1, "between_sites_of": "Pd", "no_barrier": "From both sites the guest relaxed to within 1 Å of one place, so it makes no hop between them.", "no_binding": "The guest's places with and without the vacancy are 1.9 Å apart, so the difference between two sites would count as binding.", "doubts": ["At the start, the guest lies over 1 Å from its place in the hop of the host's own atom."], "substitution_energy_eV": {"r²SCAN": -0.42, "PBEsol": -0.66, "RPBE": -0.45}, "barrier_of_the_host's_own_atom_eV": {"r²SCAN": 0.18, "PBEsol": 0.19, "RPBE": 0.17}, "vacancy's_formation_energy_with_no_guest_eV": {"PBEsol": 1.27, "RPBE": 0.98}, "in_r²SCAN": {"with_no_vacancy": {"distance_from_the_site_Å": 0.8, "neighbours": {"Pd": {"count": 8, "shortest_Å": 2.41, "mean_Å": 2.54}, "Si": {"count": 1, "shortest_Å": 2.64, "mean_Å": 2.64}}, "charge_e": 0.81, "volume_Å³": 11.1, "moment_μB": 0.0}, "at_the_start": {"neighbours": {"Pd": {"count": 6, "shortest_Å": 2.3, "mean_Å": 2.39}}, "charge_e": 1.12, "volume_Å³": 11.4, "moment_μB": 0.0, "atoms_near": "Pd -0.48 2.24 -0.24; Pd 0.16 0.34 -2.34; Pd -1.05 -1.63 1.37; Pd 1.76 -0.99 1.32; Pd -0.11 0.83 2.29; Pd 0.45 -2.25 -0.87; Pd -3.16 -0.60 -0.47; Si -2.17 -2.70 -0.68"}}}, {"hop": 2, "cell": 1, "between_sites_of": "Pd", "no_barrier": "Beside this guest, a host atom (Pd) moved into the vacancy, so the guest doesn't make this hop.", "no_binding": "The vacancy didn't stay open beside this guest.", "substitution_energy_eV": {"r²SCAN": -0.4, "PBEsol": -0.69, "RPBE": -0.49}, "barrier_of_the_host's_own_atom_eV": {"r²SCAN": 0.32, "PBEsol": 0.11, "RPBE": 0.32}, "vacancy's_formation_energy_with_no_guest_eV": {"r²SCAN": 1.43, "PBEsol": 1.51, "RPBE": 1.29}, "in_r²SCAN": {"with_no_vacancy": {"distance_from_the_site_Å": 0.6, "neighbours": {"Pd": {"count": 9, "shortest_Å": 2.33, "mean_Å": 2.59}}, "charge_e": 0.87, "volume_Å³": 11.1, "moment_μB": 0.0}, "at_the_start": {"neighbours": {"Pd": {"count": 8, "shortest_Å": 2.35, "mean_Å": 2.44}}, "charge_e": 1.06, "volume_Å³": 9.6, "moment_μB": 0.0, "atoms_near": "Pd 2.31 0.37 0.20; Pd -1.96 -0.84 1.00; Pd 0.94 -1.21 -1.85; Pd 0.26 0.14 2.42; Pd -1.85 1.36 -0.86; Pd 0.43 2.31 0.75; Pd 0.93 -2.18 0.86; Pd 0.84 1.50 -1.88; Si -0.96 -0.07 -2.80; Si -0.46 -3.47 -0.50"}}}, {"hop": 3, "cell": 2, "between_sites_of": "Pd", "doubts": ["Some of these results are doubtful; see the notes after them."], "barrier_eV": {"r²SCAN": 0.09, "PBEsol": 0.07, "RPBE": 0.09}, "end_over_start_eV": {"r²SCAN": -1.98, "PBEsol": -1.94, "RPBE": -1.82}, "substitution_energy_eV": {"r²SCAN": 0.08, "PBEsol": -0.14, "RPBE": -0.04}, "binding_to_the_vacancy_eV": {"r²SCAN": 0.04, "PBEsol": 0.03, "RPBE": 0.02}, "activation_over_the_host's_own_atom_eV": {"r²SCAN": -0.27, "PBEsol": -0.33, "RPBE": -0.23}, "barrier_of_the_host's_own_atom_eV": {"r²SCAN": 0.32, "PBEsol": 0.37, "RPBE": 0.31}, "vacancy's_formation_energy_with_no_guest_eV": {"r²SCAN": 1.72, "PBEsol": 1.92, "RPBE": 1.55}, "log10_of_the_hop's_rate_per_s": {"100 °C": {"r²SCAN": 11.6, "PBEsol": 11.9, "RPBE": 11.7, "spread": 0.3}, "400 °C": {"r²SCAN": 12.4, "PBEsol": 12.6, "RPBE": 12.5, "spread": 0.2}}, "in_r²SCAN": {"with_no_vacancy": {"distance_from_the_site_Å": 0.4, "neighbours": {"Pd": {"count": 7, "shortest_Å": 2.4, "mean_Å": 2.52}}, "charge_e": 0.82, "volume_Å³": 11.0, "moment_μB": 0.0}, "at_the_start": {"neighbours": {"Pd": {"count": 7, "shortest_Å": 2.41, "mean_Å": 2.57}}, "charge_e": 0.8, "volume_Å³": 12.4, "moment_μB": 0.0}, "at_the_top": {"neighbours": {"Pd": {"count": 5, "shortest_Å": 2.35, "mean_Å": 2.46}, "Si": {"count": 1, "shortest_Å": 2.66, "mean_Å": 2.66}}, "charge_e": 0.82, "volume_Å³": 13.1, "moment_μB": 0.0, "atoms_near": "Pd -1.83 -0.05 -1.48; Pd 0.60 1.15 -2.01; Pd 2.13 -0.81 -0.98; Pd 0.10 -0.59 2.43; Pd -2.27 -0.31 1.19; Si 2.04 -1.16 1.25; Pd -1.52 2.59 0.08; Si -1.12 1.59 2.34; Pd 0.86 2.78 1.35; Si -1.41 -2.52 1.46; Pd 0.03 -1.36 -3.08; Pd 2.83 1.82 -0.42; Si 0.65 3.22 -0.97"}, "moving_most_across_the_top": "the guest", "at_the_end": {"neighbours": {"Pd": {"count": 8, "shortest_Å": 2.36, "mean_Å": 2.52}}, "charge_e": 0.86, "volume_Å³": 10.8, "moment_μB": 0.0}, "jump_Å": 2.91, "neighbours_left_behind": 4, "other_atoms_that_moved_over_1_Å": ["Si 2.0", "Pd 1.6", "Pd 1.3"], "band": [[0.0, 0.0], [0.4, 0.1], [2.3, -0.42], [2.5, -0.38], [2.2, -0.57], [2.2, -0.36], [2.6, -0.79], [2.6, -1.33], [2.5, -1.23], [2.7, -1.5], [2.9, -2.02]], "other_bands'_tops_eV": ["0.10"], "moved_with_spin": false, "rise_in_the_cell's_pressure_from_start_to_top_GPa": 0.01, "estimated_change_at_a_relaxed_volume_eV": {"barrier": 0.0}}, "notes_on_the_results": {"doubts": ["At the end, the guest lies over 1 Å from its place in the hop of the host's own atom."]}}, {"hop": 4, "cell": 3, "between_sites_of": "Pd", "left_the_site": "With no vacancy beside it, the guest slid 1.7 Å off the site.", "doubts": ["At the start, the guest lies over 1 Å from its place in the hop of the host's own atom."], "barrier_eV": {"r²SCAN": 0.86, "PBEsol": 0.94, "RPBE": 0.66}, "end_over_start_eV": {"r²SCAN": 0.25, "PBEsol": 0.09, "RPBE": 0.19}, "substitution_energy_eV": {"r²SCAN": 0.01, "PBEsol": -0.17, "RPBE": -0.14}, "binding_to_the_vacancy_eV": {"r²SCAN": 0.89, "PBEsol": 1.01, "RPBE": 0.78}, "activation_over_the_host's_own_atom_eV": {"r²SCAN": -0.47, "PBEsol": -0.43, "RPBE": -0.56}, "barrier_of_the_host's_own_atom_eV": {"r²SCAN": 0.45, "PBEsol": 0.36, "RPBE": 0.44}, "vacancy's_formation_energy_with_no_guest_eV": {"r²SCAN": 1.2, "PBEsol": 1.44, "RPBE": 1.07}, "log10_of_the_hop's_rate_per_s": {"100 °C": {"r²SCAN": 1.2, "PBEsol": 0.2, "RPBE": 4.0, "spread": 3.8}, "400 °C": {"r²SCAN": 6.7, "PBEsol": 6.1, "RPBE": 8.2, "spread": 2.1}}, "in_r²SCAN": {"with_no_vacancy": {"distance_from_the_site_Å": 1.7, "neighbours": {"Pd": {"count": 7, "shortest_Å": 2.24, "mean_Å": 2.41}}, "charge_e": 1.25, "volume_Å³": 9.0, "moment_μB": 0.0}, "at_the_start": {"neighbours": {"Pd": {"count": 8, "shortest_Å": 2.34, "mean_Å": 2.44}}, "volume_Å³": 9.6, "moment_μB": 0.0, "atoms_near": "Pd 2.17 0.76 0.45; Pd -0.52 1.56 -1.71; Pd -1.33 -1.64 1.21; Pd 1.42 -1.85 0.72; Pd 0.27 0.23 2.42; Pd -2.08 1.07 0.71; Pd 1.30 -0.67 -2.00; Pd -1.56 -1.43 -1.51; Si 0.31 -2.90 -1.08; Si -3.42 -0.96 0.19"}, "at_the_top": {"neighbours": {"Pd": {"count": 6, "shortest_Å": 2.3, "mean_Å": 2.42}, "Si": {"count": 1, "shortest_Å": 2.58, "mean_Å": 2.58}}, "charge_e": 1.25, "volume_Å³": 10.1, "moment_μB": 0.0, "atoms_near": "Pd 0.71 0.76 -2.05; Pd 0.69 1.97 1.00; Pd -1.37 -0.55 1.81; Pd -2.10 -0.29 -1.01; Pd 2.29 -0.39 0.35; Si 0.93 -1.48 1.91; Pd 0.92 -2.02 -1.88; Pd -0.88 2.94 -1.24; Pd -2.30 2.20 1.10"}, "moving_most_across_the_top": "the guest", "at_the_end": {"neighbours": {"Pd": {"count": 7, "shortest_Å": 2.35, "mean_Å": 2.46}}, "charge_e": 0.98, "volume_Å³": 10.1, "moment_μB": 0.0}, "jump_Å": 4.42, "neighbours_left_behind": 7, "other_atoms_that_moved_over_1_Å": ["Pd 1.6", "Si 1.6", "Si 1.4", "Pd 1.2", "Si 1.2", "Pd 1.1", "Pd 1.1", "Pd 1.1", "Si 1.1", "Pd 1.0"], "band": [[0.0, 0.0], [0.3, 0.76], [1.4, 0.96], [2.8, 0.77], [3.3, 0.79], [3.8, 0.86], [4.4, -0.01]], "other_bands'_tops_eV": ["2.11 (unfinished)"], "moved_with_spin": false, "rise_in_the_cell's_pressure_from_start_to_top_GPa": 0.49, "estimated_change_at_a_relaxed_volume_eV": {"barrier": 0.01}}, "notes_on_the_results": {"doubts": ["At the end, a host atom lies over 1 Å from its place in the hop of the host's own atom."]}}], "run_times": ["r²SCAN relaxations and elastic bands in our DFT code, for a hop into a vacancy, 4 runs (99 atoms): 26 to 36 s each on one H200.", "searches for lower electronic states, and single points in r²SCAN, PBEsol and RPBE, in our DFT code, 4 runs (99 atoms): 2,471 to 2,570 s each on 16 vCPUs (AMD EPYC, Intel Xeon).", "a search for paths on the learned potential PET-MAD-S 1.6, 4 runs (99 atoms): 309 to 842 s each on 4 vCPUs (AMD EPYC).", "r²SCAN relaxations and elastic bands in our DFT code, for a hop into a vacancy, 4 runs (99 atoms): 17 to 127 s each on one H100.", "searches for lower electronic states, and single points in r²SCAN, PBEsol and RPBE, in our DFT code, 9 runs (99 to 100 atoms): 30 to 85 s each on one H100.", "r²SCAN relaxations in our DFT code, of a guest on the host's site, 4 runs (100 atoms): 230 to 811 s each on 8 vCPUs (Intel Xeon).", "r²SCAN relaxation of an element's crystal in our DFT code, 2 runs (1 to 2 atoms): 6 to 9 s each on 8 vCPUs (AMD EPYC).", "PBEsol relaxation of an element's crystal in our DFT code, 2 runs (1 to 2 atoms): 5 to 9 s each on 8 vCPUs (AMD EPYC).", "RPBE relaxation of an element's crystal in our DFT code, 2 runs (1 to 2 atoms): 6 to 8 s each on 8 vCPUs (AMD EPYC).", "searches for lower electronic states, and single points in r²SCAN, PBEsol and RPBE, in our DFT code, 2 runs (100 atoms): 31 to 34 s each on one H200."]}